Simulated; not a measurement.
{"series": "SiH3N(CH3)2* → N(CH3)2* + SiH3* on C54-TiSi₂(111)", "what_changes": "the layer that covers the face", "about": "These values are gathered from the members' own records, and the series may have further members that aren't given here. A pair of members is compared in the methods that have both. The methods disagree on it if two put it in opposite orders, each by more than any stated margin, and it's otherwise too close to tell if one is within that margin. Signs are counted likewise. A percentage is null where the mean size is within the margin. Agreement between methods doesn't show that they're right.", "quantities": [{"quantity": "the top above the free molecule, in eV", "methods_and_checks": ["Plane-wave PAW DFT. rev-vdW-DF2 made the structures and vibrations, from starts that learned potentials proposed, and r²SCAN+rVV10, optB88-vdW and RPBE are single points on those structures. optB88-vdW is close kin to rev-vdW-DF2, so their agreement shows little. RPBE has no dispersion, so it binds large fragments too weakly, to the slab and to each other. A star marks what is adsorbed. Energies are electronic, with no zero-point energy unless they say so. PET-MAD ran with D3 dispersion. A covered cell keeps its whole layer, and no barrier to getting through that is counted. Against 15 barriers of small molecules on Ru, Rh, Ir and NiAl, derived from measurements (three are those of functionals that match molecular beams, one of them RPBE), the mean absolute error was 0.41 eV (46% of the mean size) in rev-vdW-DF2, 0.50 (55%) in r²SCAN+rVV10, 0.35 (39%) in optB88-vdW and 0.16 (18%) in RPBE. On average rev-vdW-DF2 put the 7 from the gas 0.56 eV (77%) too low, the 5 splittings on the surface 0.29 eV (31%) too low and the 3 recombinations 0.28 eV (22%) too high. In rev-vdW-DF2, 29 differences between them of over 0.2 eV (0.87 on average) were 58% off, and 86% had the right sign. So rev-vdW-DF2 missed our pass mark (0.2 eV and 25%, with differences under 50% off and 85% right in sign). RPBE met it. Trends between faces are barely tested. No measured case had a halogen, a precursor or a large ligand, or was on Mo or a silicide. That check is of clean faces. Among spectators only two values were checked, water's binding among O on Ru and CO's barrier to burning among O on Rh (with 0.44 of a layer, against the measured 0.5), and the mean absolute error was 0.18 eV (20% of the mean size) in rev-vdW-DF2, 0.33 (37%) in r²SCAN+rVV10, 0.18 (21%) in optB88-vdW and 0.27 (30%) in RPBE. These are too few for a pass."], "members": [{"member": "none", "note": "On the lowest proposed path DFT couldn't converge this step's saddle, so the barrier is only an estimate, which may be too high or too low.", "rev-vdW-DF2": -0.68, "r²SCAN+rVV10": -0.7, "optB88-vdW": -0.64, "RPBE": 0.33}, {"member": "C6H6*, 3 in the cell, or 1.7 a nm² (C6H6 is benzene, C6H6)", "note": "Its own record lists doubts.", "rev-vdW-DF2": -0.7, "r²SCAN+rVV10": -0.67, "optB88-vdW": -0.72, "RPBE": 0.32}, {"member": "N(CH3)2*, 5 in the cell, or 3.7 a nm²", "note": "On the lowest proposed path DFT found no saddle, and its start relaxed straight to the products. Its own record lists doubts. ", "rev-vdW-DF2": 0.7, "r²SCAN+rVV10": 0.73, "optB88-vdW": 0.57, "RPBE": 2.15}, {"member": "(Cp)*, 7 in the cell, or 3.9 a nm² (Cp is cyclopentadienyl, C5H5)", "note": "Its own record lists doubts. ", "rev-vdW-DF2": 0.69, "r²SCAN+rVV10": 0.69, "optB88-vdW": 0.64, "RPBE": 2.13}, {"member": "CH3CH(CH3)O*, 6 in the cell, or 4.4 a nm²", "note": "Its own record lists doubts. ", "r²SCAN+rVV10": 2.64, "optB88-vdW": 2.6, "RPBE": 4.28}, {"member": "I*, 8 in the cell, or 5.9 a nm²", "note": "Its own record lists doubts. ", "rev-vdW-DF2": 0.05, "r²SCAN+rVV10": 0.13, "optB88-vdW": 0.18, "RPBE": 1.94}, {"member": "Br*, 12 in the cell, or 8.8 a nm²", "note": "On the lowest proposed path DFT couldn't converge this step's saddle, so the barrier is only an estimate, which may be too high or too low. Its own record lists doubts. ", "rev-vdW-DF2": 1.54, "r²SCAN+rVV10": 1.66, "optB88-vdW": 1.74, "RPBE": 3.77}, {"member": "CH3*, 12 in the cell, or 8.8 a nm²", "note": "On the lowest proposed path DFT found no saddle, and its start relaxed straight to the products. Its own record lists doubts. ", "rev-vdW-DF2": 1.79, "r²SCAN+rVV10": 1.78, "optB88-vdW": 1.96, "RPBE": 3.94}, {"member": "Si*, 12 in the cell, or 8.8 a nm²", "note": "Its own record lists doubts.", "rev-vdW-DF2": -0.29, "r²SCAN+rVV10": -0.37, "optB88-vdW": -0.28, "RPBE": 0.84}, {"member": "Cl*, 14 in the cell, or 10.3 a nm²", "note": "The reactants are still whole on both sides of this saddle, so it only changes how they're bound. Its own record lists doubts. ", "r²SCAN+rVV10": 2.38, "optB88-vdW": 2.06, "RPBE": 3.9}, {"member": "F*, 18 in the cell, or 13.2 a nm²", "note": "Its own record lists doubts. ", "r²SCAN+rVV10": -0.7, "optB88-vdW": -0.71, "RPBE": 0.86}, {"member": "Ti*, 24 in the cell, or 17.6 a nm²", "note": "Its own record lists doubts.", "rev-vdW-DF2": -2.52, "r²SCAN+rVV10": -2.62, "optB88-vdW": -2.47, "RPBE": -1.35}]}]}